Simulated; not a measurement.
{"formula": "RbAu2In2", "space_group": "C2/m", "property": "optical response and colour of a metal", "method": {"name": "r²SCAN", "program": "dft", "known_error": "In our tests on 21 metals, its reflectance near 633 nm missed the measured one by 4 percentage points in the median, but by 19 to 28 in copper, TiN and AuAl₂, and in an earlier test by 38 in VN."}, "notes": ["The spectrum is that of independent particles, without local fields or spin–orbit coupling. The free electrons' damping isn't calculated, but taken as 0.1 eV. The transitions between bands are smeared by 0.1 eV, and their lifetimes, which would smooth peaks and dips, are left out.", "A reflectance is a flat surface's at normal incidence, and the colour is that of its mirror reflection in daylight. They and ε are means over polarisations. The film is free-standing and has that mean ε, and the sunlight is AM1.5G. The sphere is far smaller than the wavelength, and a value for a range is a mean over photon energy.", "r²SCAN puts the filled d bands of Au too high, so any transitions from them begin too low, in a true metal by some tenths of an eV.", "The lowest plasmon is taken as the first energy at which ε₁ rises through zero with an ε₂ under 2, or under 5 if that zero is sharp. The strongest peak of energy loss can lie far higher."], "structure": {"cell": {"a": 11.59, "b": 4.833, "c": 5.251, "beta": 109.58}, "sites": [["Rb", "2a", 0, 0, 0], ["Au", "4i", 0.2549, 0, 0.8349], ["In", "4i", 0.3497, 0, 0.4089]], "relaxed_in": "r²SCAN", "starting_structure": "a calculated one from the Alexandria database"}, "values": {"unscreened_plasma_energy_of_free_electrons_eV": 4.53, "least_unscreened_plasma_energy_over_polarisations_eV": 3.72, "polarisation_of_plasmon_and_onset": "in the direction in which the crystal conducts best", "lowest_plasmon_eV": 7.64, "interband_onset_eV": null, "reflectance_percent": {"450 nm": 52, "550 nm": 53, "633 nm": 60, "650 nm": 63}, "permittivity_at_633_nm": {"ε1": -7.4, "ε2": 11}, "interband_ε2": {"0.5 eV": 37, "0.75 eV": 39, "1 eV": 42, "1.25 eV": 25, "1.5 eV": 20, "2 eV": 10, "3 eV": 7.6, "5 eV": 3.5}, "plasmonic_quality_−ε1/ε2_at_633_nm": 0.69, "colour_CIELAB": {"L*": 79, "a*": 3, "b*": 2, "C*": 4}, "sunlight_absorbed_by_an_opaque_piece_percent": 37, "daylight_through_a_10_nm_film_percent": 38, "width_of_hyperbolic_range_eV": 0.0, "absorption_of_a_small_sphere_in_water_um2_per_um3": {"400 to 700 nm": 27, "700 to 1350 nm": 5.6}, "mean_interband_ε2_from_800_to_2500_nm": 33}, "ground_state": {"method": "r²SCAN", "program": "dft", "energy_above_hull_meV_per_atom": 9, "magnetic_order": "none"}, "notes_on_the_results": {"notes": ["The free electrons' plasma energy is 4.53 eV (4.9 along b, 4.9 along c and 3.7 perpendicular to the bc plane). The plasmon is given for light polarised in the direction in which the crystal conducts best. With the transitions between bands, the lowest plasmon lies at 7.64 eV, where that polarisation's ε₁ rises through zero and ε₂, with the free electrons' part, is 1.6.", "Up to 8 eV, the mean ε₂ of the transitions between bands has a local peak of 47 at 0.9 eV. For light polarised in the direction in which the crystal conducts best, the ε₂ of the transitions between bands is already over 1 at 0.3 eV, the lowest energy that is looked at, so no onset is given. A clear window, in which it stays under 1 just above the plasmon, is looked for only where the plasmon lies under 5 eV.", "At 633 nm, by axis, ε is −13 + 10i nearly perpendicular to the ab plane, −6.3 + 14i along b and −3.3 + 7.9i at 5° from a. Depending on the polarisation, the reflectance runs from 50 to 73%, a contrast of 23 points.", "The absorption of a small sphere of it in water has no strong, clear peak between 0.5 and 5 eV, but rises to 117 μm² per μm³ by 5 eV. The sphere's plasmon needs ε₁ near −3.5 and a small ε₂.", "From 4.53 eV to 5.71 eV, ε₁ is negative for one polarisation and positive for another, and that is the widest of several such stretches. But to count as hyperbolic it has to be larger in size than ε₂ in both, and no such range is 0.05 eV wide. Within that stretch it comes nearest at 4.68 eV, where ε is −2.8 + 3.7i at 5° from c and 0.36 + 4.1i nearly perpendicular to the bc plane."]}, "run_times": {"this_property": ["r²SCAN single point with independent-particle optics (5 atoms, 432 k-points, 77 bands, k·p interpolation between the k-points): 1.8 min on 4 vCPUs (Intel Xeon)."]}}